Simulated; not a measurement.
{"formula": "RhIr", "space_group": "R-3m", "property": "Mössbauer parameters", "of": {"nucleus": "193Ir"}, "method": {"name": "r²SCAN", "program": "dft", "known_error": "These runs use's own PAW data, which differ from the ground state's."}, "notes": ["Spin–orbit coupling is left out, which can move the gradients at and beside Ir. In our tests it moved some heavy elements' by next to nothing, and Bi's in Bi₂Se₃ by over half."], "structure": {"cell": {"a": 2.702, "c": 13.234}, "sites": [["Rh", "3a", 0, 0, 0], ["Ir", "3b", 0, 0, 0.5]], "relaxed_in": "r²SCAN", "starting_structure": "a calculated one from the Materials Project"}, "values": {"sites": {"Ir": {"isomer_shift_mm_per_s": 0.44, "quadrupole_splitting_mm_per_s": 0.5, "Vzz_1e21_V_per_m2": 3.22, "asymmetry": 0, "Vzz_axis": "along c"}}}, "ground_state": {"method": "r²SCAN", "program": "dft", "energy_above_hull_meV_per_atom": 2, "magnetic_order": "none"}, "notes_on_the_results": {"notes": ["The parameters are for atoms at rest. Velocities are for the γ ray of 73 keV. The splitting has the sign of eQVzz, for the ground level's tabulated quadrupole moment Q of +751 mb (Stone, IAEA, INDC(NDS)-0833, 2021).", "At Ir, a coarser mesh of k-points changes the quadrupole splitting by 0.03 mm/s.", "By Löwdin's projections in the DFT code, Ir's d orbitals hold 7.84 electrons, and dxy + dx²−y² − (dxz + dyz)/2 − dz² is −0.05, with z along the axis of Vzz. These counts move charge from anions to cations, so they compare only between sites with like neighbours, and to about 0.03 electron. A positive imbalance makes Vzz more positive, but uneven p orbitals, which aren't counted, often outweigh it.", "The isomer shift is against Ir metal, from the density at the nucleus by a straight line that is fitted to the measured shifts of 7 sites. So few sites make the known error itself unsure, and five of them are complex ions, which we calculated in salts of our own choice."]}, "run_times": {"this_property": ["r²SCAN single point with electric field gradients (2 atoms, 37,044 k-points): 87 s on 4 vCPUs (Intel Xeon).", "r²SCAN single point with electric field gradients on a coarser k-mesh as a check (2 atoms, 13,500 k-points): 22 s on 4 vCPUs (Intel Xeon).", "r²SCAN single point (2 atoms, 6,912 k-points): 9 s on 4 vCPUs (AMD EPYC).", "Together these used 7.9 vCPU-minutes."]}}